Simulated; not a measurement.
{"formula": "K2SnBr6", "space_group": "P4/mnc", "property": "large polarons", "method": {"name": "r²SCAN+rVV10, by Fröhlich's model and Feynman's solution of it, from the band masses, the Born charges and the vibrations at Γ, with the response to a field in r²SCAN", "program": "dft", "known_error": "In our tests on six simple semiconductors and halides, the electrons' coupling lay within 20% of the value that follows from measurements in five (listed by Devreese, arXiv:cond-mat/0004497) and was half of it in CuCl (whose measured phonon we took from memory), and holes, edges of d or f bands and compounds of Pb, Bi or Po weren't tested."}, "notes": ["Spin–orbit coupling is left out. Where an edge is made of the levels of Sn or Br, other than s levels, it can change that carrier's mass severalfold, and the other values change with the mass.", "Masses are in electron masses, at the polar phonons' energy from each band edge, and α is the Fröhlich coupling. The model leaves out short-range forces, which can trap a carrier whatever its α.", "The remaining notes are on the crystal's structure and ground state.", "The gap of a halide in r²SCAN+rVV10 is typically 25 to 35% too narrow, by our tests."], "caution": "Some of these results are doubtful; see the notes after them.", "values": {"electron_frohlich_coupling": null, "electron_polaron_binding_meV": null, "electron_polaron_mass_m_e": null, "hole_frohlich_coupling": null, "hole_polaron_binding_meV": null, "hole_polaron_mass_m_e": null, "mean_longitudinal_polar_phonon_meV": null}, "structure": {"cell": {"a": 7.227, "c": 10.944}, "sites": [["K", "4d", 0, 0.5, 0.25], ["Sn", "2a", 0, 0, 0], ["Br", "4e", 0, 0, 0.2406], ["Br", "8h", 0.1988, 0.3016, 0]], "relaxed_in": "r²SCAN+rVV10", "starting_structure": "a calculated one from the Open Quantum Materials Database"}, "ground_state": {"method": "r²SCAN+rVV10", "program": "dft", "energy_above_hull_meV_per_atom": 0, "magnetic_order": "none"}, "notes_on_the_results": {"notes": ["A vibration at Γ is too near zero to tell whether the crystal would distort. It lies at 19i cm⁻¹, and its kinetic energy is 77% Br and 23% K.", "ε∞ is 3.42. What follows is for the undistorted crystal, and leaves out any vibration that stays imaginary with the long wave's own field. By the others, 1/ε∞ − 1/ε₀, as a mean over directions, is 0.170. The longitudinal polar modes that screen most lie between 6 and 29 meV. One mean stands for them only roughly. Of all this, only ε∞ counts as a value.", "Electrons, at Γ: the conductivity mass is 0.46, and α uses ⟨√m⟩² = 0.46. Summed over the polar modes, α is 3.70, and with a mean phonon of 14 meV the length √(ħ/2mω) is 24.0 Å. The polaron is bound by 56.2 meV, and its mass is 1.1. None of these numbers for the electrons counts as a value, since the crystal may distort.", "Holes, at Γ: the conductivity mass is 1.5, and α uses ⟨√m⟩² = 1.5, over 2 bands. Summed over the polar modes, α is 6.83, and with a mean phonon of 14 meV the length √(ħ/2mω) is 13.4 Å. The polaron is bound by 111 meV, and its mass is 46. With the band's anisotropy, the coupling is taken to add to the polaron's mass as α = 7.99 would in a round band. The bands' mixing, which is left out, would make the polaron heavier. By direction and band, the masses run from about 0.73 to 7.6 or more, so one mass stands for them only roughly. The polaron's binding and mass are unsure, since so strongly coupled a carrier may well trap itself and hop, which a large polaron's model doesn't describe. Another valley at M, 0.08 eV further from the gap, is left out. None of these numbers for the holes counts as a value, since the crystal may distort."]}, "run_times": {"this_property": ["r²SCAN+rVV10 finite-difference Γ-point phonons with their ground state (18 atoms, 36 k-points): 82 s on 16 vCPUs (AMD EPYC).", "r²SCAN DFPT permittivity and Born charges with their ground state (18 atoms, 36 k-points, further k-points of its own for the field's response): 26 s on 16 vCPUs (AMD EPYC).", "r²SCAN+rVV10 single point with band energies, 4 runs (18 atoms, 36 k-points): from 7 s (bands at 14 k-points) to 12 s (bands at 49 k-points) on 16 vCPUs (AMD EPYC), summing to 37 s.", "Together these used 39 vCPU-minutes."]}}